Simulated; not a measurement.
{"formula": "La3VO5(OH)3", "space_group": "P2_1/m", "property": "dielectric response", "method": {"name": "r²SCAN+U (U = 1 eV on V) finite displacements for the vibrations and the Born charges, by forces and Berry phases, and HSE06 perturbation theory for the electronic permittivity, at 0 K, in its magnetic order", "program": "dft", "known_error": "In our tests of this method on magnetic insulators in which HSE06 gave a value, most of them with a U, the electronic permittivity was typically 5% from the measured one (12 crystals, whose mean errors reached 10%), and the static one typically 7% (15, many measured at room temperature, whose mean errors reached 21%), but no tested crystal was molecular or hydrogen-bonded."}, "notes": ["Perturbation theory here doesn't take r²SCAN with spin, so the electronic permittivity is HSE06's, on the same structure.", "Harmonic stretches of bonds to H lie several per cent above the real ones.", "Any group that turns in the real crystal, and would add to the static permittivity, is held here in one orientation.", "The indices and the reflectance, at normal incidence, hold well below the gap and above the vibrations, and the polarisability is by Clausius and Mossotti's relation. A single permittivity is a mean over directions, and the single index and the reflectance follow from the mean electronic permittivity. The principal indices are listed lowest first, and the birefringence is their spread.", "Tensors have x along a and y in the plane of a and b, and a Born tensor is that of the atom at its site's listed position, with a row for each direction of the field. An element's sites are numbered in the structure's order.", "The listed frequencies are harmonic, at Γ and transverse, with each degenerate set given once. Stability away from Γ wasn't calculated.", "The remaining notes are on the crystal's structure and ground state.", "r²SCAN+U can choose the wrong magnetic order, or give one to a crystal that really has none.", "A U can give moments to a compound with one d electron that really has none, as it does the metal SrVO₃, and VO₂, whose ions really pair."], "caution": "The crystal's structure or ground state is in some doubt; see the notes after the results.", "values": {"static_permittivity": 15.9, "electronic_permittivity": 3.66, "ionic_permittivity": 12.2, "refractive_index": 1.91, "principal_refractive_indices": [1.895, 1.917, 1.926], "birefringence": 0.032, "reflectance_below_the_gap": 0.098, "electronic_polarisability_Å3_per_formula_unit": 21.1, "static_permittivity_tensor": [[13.7, 0, 2.0], [0, 18.6, 0], [2.0, 0, 15.2]], "electronic_permittivity_tensor": [[3.71, 0, 0.03], [0, 3.68, 0], [0.03, 0, 3.6]], "born_charges_e": [{"site": "La1", "mean": 4.15, "tensor": [[4.08, 0, -0.16], [0, 3.69, 0], [-0.27, 0, 4.66]]}, {"site": "La2", "mean": 4.06, "tensor": [[3.88, -0.03, 0], [-0.03, 4.33, 0.02], [0.08, 0.09, 3.98]]}, {"site": "V", "mean": 3.43, "tensor": [[3.88, 0, 0.15], [0, 3.45, 0], [0.28, 0, 2.96]]}, {"site": "O1", "mean": -1.79, "tensor": [[-1.46, 0, 0.29], [0, -1.99, 0], [0.32, 0, -1.92]]}, {"site": "O2", "mean": -1.99, "tensor": [[-1.41, 0, -0.61], [0, -1.14, 0], [-0.51, 0, -3.43]]}, {"site": "O3", "mean": -2.39, "tensor": [[-2.76, -0.18, 0.14], [-0.19, -2.59, 0.05], [0.2, 0.07, -1.8]]}, {"site": "O4", "mean": -1.76, "tensor": [[-1.59, 0.25, -0.06], [0.23, -1.56, -0.06], [-0.07, 0.08, -2.14]]}, {"site": "O5", "mean": -2.42, "tensor": [[-2.78, 0.45, 0.06], [0.48, -2.74, 0.02], [-0.06, 0.1, -1.74]]}, {"site": "H1", "mean": 0.41, "tensor": [[0.49, 0, -0.09], [0, 0.36, 0], [-0.24, 0, 0.39]]}, {"site": "H2", "mean": 0.4, "tensor": [[0.45, 0.03, 0.07], [0, 0.38, 0.02], [0.06, 0.11, 0.38]]}], "infrared_active_frequencies_cm-1": [48, 88, 109, 124, 128, 145, 164, 167, 178, 190, 198, 217, 223, 229, 241, 256, 258, 266, 286, 288, 297, 321, 326, 360, 413, 435, 437, 444, 452, 476, 492, 513, 546, 627, 628, 655, 679, 754, 817, 3686, 3760, 3764], "permittivity_that_each_adds": [1.53, 0.03, 0.24, 0.03, 0.32, 0.32, 1.05, 0.17, 0.47, 1.29, 1.7, 0.39, 0.12, 0.07, 0.9, 0.5, 0.44, 0.08, 0.0, 0.16, 0.09, 0.2, 0.17, 0.21, 0.04, 0.21, 0.01, 0.17, 0.07, 0.24, 0.5, 0.25, 0.0, 0.04, 0.01, 0.01, 0.02, 0.01, 0.11, 0.0, 0.0, 0.0], "other_optical_frequencies_cm-1": [72, 81, 91, 117, 125, 137, 143, 154, 157, 175, 182, 196, 218, 225, 233, 244, 256, 257, 278, 280, 294, 308, 312, 326, 335, 354, 362, 399, 440, 456, 458, 507, 524, 528, 564, 637, 640, 660, 710, 747, 768, 820, 3686, 3757, 3758], "highest_polar_longitudinal_frequency_cm-1": 3767}, "structure": {"cell": {"a": 5.689, "b": 10.685, "c": 6.405, "beta": 104.53}, "sites": [["La", "2e", 0.2235, 0.25, 0.1993], ["La", "4f", 0.3114, 0.0435, 0.6984], ["V", "2e", 0.8092, 0.25, 0.5284], ["O", "2e", 0.4624, 0.25, 0.9118], ["O", "2e", 0.9457, 0.25, 0.7975], ["O", "4f", 0.0112, 0.628, 0.5962], ["O", "4f", 0.2651, 0.021, 0.0692], ["O", "4f", 0.4565, 0.6325, 0.5397], ["H", "2e", 0.6329, 0.25, 0.9133], ["H", "4f", 0.155, 0.5412, 0.0989]], "relaxed_in": "r²SCAN+U (U = 1 eV on V)", "starting_structure": "a calculated one from the Materials Project"}, "ground_state": {"method": "r²SCAN+U", "program": "dft", "energy_above_hull_meV_per_atom": 0, "magnetic_order": "ferromagnetic", "kind_of_order_is_decided_in_this_method": false}, "notes_on_the_results": {"notes": ["Of the 12.2 that the ions add to the mean permittivity, 1.70 comes from the vibration at 198 cm⁻¹ (kinetic energy 67% O and 22% La), 1.53 from that at 48 cm⁻¹ (73% La and 23% O) and 1.29 from that at 190 cm⁻¹ (67% O and 26% La). The polar vibrations' mean frequency, weighted by what each adds and taken over inverse squares, is 115 cm⁻¹.", "The lowest optical vibration's kinetic energy is 73% La and 23% O, and the highest one's 94% H.", "The structure's symmetry forbids piezoelectricity.", "For comparison, the crystal was relaxed again and calculated wholly in PBEsol, with a U of 2.4 eV on V. Its volume there is 2.4% smaller. Its gap on the k-mesh is then 1.79 eV. That gives a mean electronic permittivity of 4.26 and no firm static one, with the lowest vibration at 47i cm⁻¹. That relaxation, and any run in PBEsol with phonons or Berry phases, count in this record's times, but not in its values.", "The remaining notes are on the crystal's structure and ground state.", "The magnetic order is undecided, since the lowest states are too close to rank with confidence.", "The gap depends on the order: in r²SCAN+U and on the same k-points, another state, with opposed spins and no net moment, has a gap that is 0.05 eV wider."]}, "run_times": {"this_property": ["r²SCAN+U finite-difference Γ-point phonons with their ground state (30 atoms, 40 k-points, spin-polarised): 19 min on 16 vCPUs (Intel Xeon).", "r²SCAN+U single point with Berry-phase polarisation, 51 runs (30 atoms, 75 k-points, spin-polarised): 16 s to 2.2 min each on 16 vCPUs, summing to 46 min.", "HSE06 single point (30 atoms, 12 k-points, spin-polarised): 3.2 min on 16 vCPUs (AMD EPYC).", "HSE06 DFPT permittivity and Born charges with their ground state (30 atoms, 12 k-points, further k-points of its own for the field's response, spin-polarised): 8.6 min on 32 vCPUs (Intel Xeon).", "PBEsol+U single point, 2 runs (30 atoms, 36 k-points, spin-polarised): 33 to 37 s each on 4 vCPUs (Intel Xeon).", "PBEsol+U single point (30 atoms, 120 k-points, spin-polarised): 27 s on 16 vCPUs (AMD EPYC).", "PBEsol+U search for the lowest filling of the orbitals (30 atoms, 8 k-points, spin-polarised, light settings): 30 s on 4 vCPUs (AMD EPYC).", "PBEsol+U relaxation (30 atoms, 36 k-points, spin-polarised, 7 steps): 44 s on 16 vCPUs (Intel Xeon).", "PBEsol+U single point with band energies, 3 runs (30 atoms, 120 k-points, spin-polarised): from 24 s (bands at 11 k-points) to 50 s (bands at 77 k-points) on 16 vCPUs, summing to 1.8 min.", "PBEsol+U DFPT Γ-point phonons, permittivity and Born charges with their ground state (30 atoms, 48 k-points, further k-points of its own for the field's response, spin-polarised): 4.1 min on 16 vCPUs (AMD EPYC).", "Together these used 25 vCPU-hours."]}}